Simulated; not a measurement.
{"formula": "Ca6Cu2Au", "space_group": "Immm", "property": "plasma frequency and Fermi velocity", "method": {"name": "r²SCAN", "program": "The DFT code and BoltzTraP2 26.3.1", "known_error": "In our tests on 28 metals, its plasma frequencies missed the measured ones by 13% in the median and were mostly too high, most of all in the magnets Fe and FeSn, at 1.7 and 2.6 times the measured."}, "notes": ["BoltzTraP2 interpolated the bands from 10429 irreducible k-points. The sums over the Fermi surface are at 300 K, without spin–orbit coupling. The plasma frequency is Drude's, unscreened. All electrons are taken to have one mean free path λ, which isn't calculated. Correlations that make electrons heavier are left out."], "values": {"plasma_frequency_eV": 2.41, "rms_fermi_velocity_1e5_m_per_s": 2.84, "resistivity_times_mean_free_path_1e-16_ohm_m2": 26.0, "lowest_plasma_frequency_eV": 2.36, "highest_plasma_frequency_eV": 2.46, "resistivity_times_mean_free_path_along_best_axis_1e-16_ohm_m2": 25.2, "resistivity_times_mean_free_path_along_worst_axis_1e-16_ohm_m2": 27.4}, "structure": {"cell": {"a": 9.775, "b": 10.064, "c": 10.471}, "sites": [["Ca", "8l", 0, 0.3084, 0.24], ["Ca", "8m", 0.1998, 0, 0.1726], ["Ca", "8n", 0.2739, 0.3228, 0], ["Cu", "4g", 0, 0.1266, 0], ["Cu", "4i", 0, 0, 0.3864], ["Au", "2b", 0, 0.5, 0.5], ["Au", "2d", 0.5, 0, 0.5]], "relaxed_in": "r²SCAN", "starting_structure": "a calculated one from the Alexandria database"}, "ground_state": {"method": "r²SCAN", "program": "dft", "energy_above_hull_meV_per_atom": 73, "magnetic_order": "none"}, "notes_on_the_results": {"notes": ["The plasma frequency is 2.46 eV along b, 2.43 along a and 2.36 along c, with a root mean square of 2.41. On their own k-mesh, these sums have 0.79 states per eV and atom at the Fermi level.", "The resistivity times λ is 25.2 × 10⁻¹⁶ Ω m² along b, 25.6 along a and 27.4 along c, with a harmonic mean of 26.0."]}, "run_times": {"this_property": ["r²SCAN single point with band energies, 30 runs (18 atoms, 96 k-points): from 27 s (bands at 38 k-points) to 3.8 min (bands at 802 k-points) on 16 vCPUs, summing to 45 min.", "BoltzTraP2, band interpolation and Boltzmann transport, 5 runs (18 atoms, 12 bands): from 3 s (38 irreducible k-points) to 11 s (1,245 irreducible k-points) on 4 vCPUs (AMD EPYC), summing to 30 s.", "BoltzTraP2, band interpolation and Boltzmann transport, 2 runs (18 atoms, 12 bands): 44 s (3,736 irreducible k-points) and 7.3 min (10,429 irreducible k-points) on 32 vCPUs (AMD EPYC).", "Together these used 16 vCPU-hours."]}}